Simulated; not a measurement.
{"formula": "Zr2FeCo", "space_group": "Fm-3m", "property": "Bader charges", "method": {"name": "r²SCAN, with Bader's analysis of the density", "program": "our DFT code", "known_error": "In our tests on over 100 crystals, our DFT code's and VASP's mean charges of an element differed by 0.01 e in the median, and by about 0.3 e at most, in perchlorates, where our DFT code's match a calculation with all the electrons."}, "notes": ["A Bader charge is not an oxidation state: in a salt it's usually smaller, and in an alloy it also counts how the atoms share the space.", "Our own script averages the atoms' charges, and gives any maximum of the density on a bond between two like atoms of a non-metal or metalloid to those atoms.", "Electrons between the atoms, as in an electride, count as an atom's unless the density has a maximum there.", "The remaining notes are on the crystal's structure and ground state.", "r²SCAN puts the magnetic metals Cr, Fe and Co too low in energy beside many of their compounds, so one that has been made can seem unstable, most of all where that element is among its competing phases.", "r²SCAN can give a metal moments that are too large, or that the real one lacks, and can choose the wrong order."], "structure": {"cell": {"a": 6.399}, "sites": [["Zr", "8c", 0.25, 0.25, 0.25], ["Fe", "4a", 0, 0, 0], ["Co", "4b", 0.5, 0.5, 0.5]], "relaxed_in": "r²SCAN", "starting_structure": "a calculated one from the Alexandria database"}, "values": {"mean_charges_e": {"Zr": 1.31, "Fe": -1.31, "Co": -1.3}, "mean_basin_volumes_Å3": {"Zr": 14.4, "Fe": 18.5, "Co": 18.2}}, "ground_state": {"method": "r²SCAN", "program": "our DFT code", "energy_above_hull_meV_per_atom": 48, "magnetic_order": "ferromagnetic"}, "run_times": {"this_property": ["Our DFT code, r²SCAN single point with Bader charges (4 atoms, 15×15×15 k-mesh, spin-polarised): 43 s on 4 vCPUs (AMD EPYC)."]}}